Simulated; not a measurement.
{"material": "amorphous Si₂N₂O", "defect": "Sc in place of Si", "method": "These results are calculated by density functional theory, in the hybrid HSE06 unless a key names another functional. The film is modelled by 6 periodic cells, with no surface, which were chosen from 32 for a low energy, a wide gap and few dangling bonds. First the learned potential PET-MAD-S 1.6 quenched 1 from the melt at about 60 K/ps, with springs to keep hot anions from pairing; learned NEP potentials quenched 5 from the melt at about 4 K/ps and a chosen density, with springs against gas molecules, and the learned PET-MAD-S 1.6 annealed those. r²SCAN then aged each by keeping whichever of over 100 local disturbances lowered it, and r²SCAN+rVV10 relaxed it to zero stress. Plain r²SCAN then relaxed its atoms once more. Each site is a random Si atom of a cell. The film only relaxes about the defect, and isn't melted or annealed with it, so an impurity that was there during growth may be bonded otherwise. Our plane-wave PAW DFT code relaxed each charge at fixed volume and spin, first in r²SCAN (500 eV) from distorted starts and from the neighbouring charges' structures, and then in HSE06 (450 eV) from the best of those, at the k-point (¼, ¼, ¼), with Γ too for the band edges. Spin–orbit coupling and zero-point motion are left out. Charged cells have Kumagai and Oba's correction, and vertical levels that of Gake et al., both in our own code, with the film's dielectric constants from perturbation theory in r²SCAN, at Γ in one to three of its cells.", "known_error": "In our tests, mostly on vacancies, H and main-group guests in oxides and nitrides, a site's thermodynamic level in HSE06 moved by 0.05 eV in VASP at the same structures (root mean square), by 0.2 in a cell four times as large, and by 0.2 with 60% more starts, which moved a mean of six sites by 0.1. Most hardly moved, and a few by 1 eV or more. Those starts moved HSE06's vertical levels by 0.4 eV, and formation energies in both HSE06 and r²SCAN by 0.2, apart from two sites in Si₃N₄. Where we compared them, HSE06's gaps of such cells lay from about 1.5 eV under measured ones (SiO₂ and AlN) to about 1 over (Nb₂O₅), so whether a level near an edge is in a real film's gap isn't settled.", "check_against_measurements": "We found no measured level of an identified defect in an amorphous nitride. In HSE06, eleven vertical levels in amorphous oxides were 0.9 eV from measured absorption, photoemission and detrapping energies (root mean square), which misses our bar of 0.6, though an absorption also has the attraction that these leave out. The error in a change was 1.2 eV, against 2.1 for predicting none. HSE06's thermodynamic levels in two silicate glasses failed against redox potentials in melts: under 80% of pairs were in order, and changes were worse than predicting none. A melt compensates each charge and these cells don't, and the errors follow the defect's charge, by about 1 eV for each unit.", "definitions": "A level is the Fermi level at which two relaxed charges are equal in energy, whatever barrier lies between them. A vertical level keeps the atoms of its first charge, and has no attraction between electron and hole. Each method's edges are its own highest filled and lowest empty levels of the same cell with nothing added. They can be tail states, and they and the film's own traps can lie on the miscoordinated atoms that a fast quench leaves. U is the level at which a charge gains an electron less that at which it loses one. It is given only at sites where every carrier is on or beside the defect, and the spin on the Sc changes in both steps with no bond between anions made or broken, so its mean needn't be the difference of the mean levels. A carrier counts as spread if under about half of it lies in a sphere of 15 atoms' volume. So small a cell can't hold a shallow, hydrogen-like state. A state with no unpaired electron is spin-restricted. Each method has its own state of each charge, which is the lowest that it found, except that one with a spread carrier has to be 0.7 eV lower to count, and one with a carrier trapped elsewhere 0.5 eV. Charges that weren't tried can be lower, as the film itself can trap further carriers. A bond is any contact within 0.45 Å of the covalent radii's sum that no third atom bridges at over 80°. Formation energies have the Fermi level at the method's own valence edge, and exchange atoms with hcp Sc and Si. They leave out what the glass itself gained, where undoing the defect shows a gain. If the Sc held all the change, its formal valence would be the charge plus 4. An atom's spin or share is that in its Voronoi cell.", "charges_tried": ["0", "−1"], "site": "5 of 6", "place_angstrom": [8.01, 7.57, 2.63], "bonds_of_the_Si_that_was_there_in_r2scan": "O at 1.58, O at 1.61, N at 1.69, N at 1.76 Å", "the_host_cells_atoms_by_number_of_bonds_in_r2scan": {"N": {"2": 1, "3": 41, "4": 2}, "O": {"2": 22}, "Si": {"4": 43, "5": 1}}, "structure_before_relaxing_made_from_the_r2scan_host": {"lattice_angstrom": [[11.337, 0.254, -0.166], [0.25, 10.984, -0.148], [-0.163, -0.148, 10.613]], "positions_angstrom": {"N1": [8.77, 9.13, 2.86], "N2": [8.17, 6.69, 4.06], "N3": [2.21, 6.44, 2.21], "N4": [10.74, 3.15, 1.56], "N5": [10.92, 9.67, 0.27], "N6": [0.51, 2.91, 10.1], "N7": [9.17, 7.46, 9.51], "N8": [11.46, 5.09, 3.51], "N9": [9.17, 4.62, 10.14], "N10": [5.64, 9.97, 2.73], "N11": [2.77, 4.83, 10.33], "N12": [8.68, 7.69, 6.68], "N13": [3.48, 1.18, 2.65], "N14": [6.34, 8.63, 5.38], "N15": [10.79, 10.63, 2.88], "N16": [7.32, 0.22, 6.13], "N17": [9.13, 4.55, 5.44], "N18": [8.39, 0.29, 0.86], "N19": [7.36, 4.24, 8.06], "N20": [2.13, 9.41, 2.17], "N21": [6.39, 2.25, 1.66], "N22": [6.63, 4.73, 0.22], "N23": [3.69, 10.61, 0.24], "N24": [2.83, 3.4, 8.26], "N25": [6.66, 5.74, 5.85], "N26": [4.66, 9.15, 8.93], "N27": [-0.02, 8.02, 7.86], "N28": [7.24, 9.33, 8.19], "N29": [7.6, 2.59, 5.81], "N30": [10.2, 1.32, 5.37], "N31": [10.31, 1.21, 9.96], "N32": [4.44, 4.2, 2.03], "N33": [9.78, 2.94, 7.61], "N34": [3.45, 2.3, 0.21], "N35": [5.73, 0.41, 10.11], "N36": [-0.3, 5.66, 1.09], "N37": [4.19, 8.08, 0.94], "N38": [4.15, 10.43, 4.59], "N39": [1.0, 0.55, 1.45], "N40": [5.65, 1.64, 4.31], "N41": [7.08, 4.03, 3.27], "N42": [8.21, 1.09, 3.54], "N43": [3.41, 0.74, 8.56], "N44": [2.04, 3.66, 2.07], "O45": [8.64, 6.83, 1.38], "O46": [0.62, 1.98, 3.82], "O47": [2.84, 9.79, 6.75], "O48": [6.75, 6.8, 8.35], "O49": [4.02, 7.91, 3.65], "O50": [6.67, 9.06, 0.22], "O51": [5.06, 2.29, 6.97], "O52": [0.52, 1.46, 7.72], "O53": [2.27, 8.54, 9.3], "O54": [2.73, 1.44, 6.12], "O55": [5.36, 10.58, 6.89], "O56": [0.43, 7.13, 10.02], "O57": [11.25, 7.84, 2.88], "O58": [0.29, 3.57, 5.98], "O59": [11.05, 6.5, 5.73], "O60": [10.46, 8.98, 5.14], "O61": [1.41, 10.69, 4.75], "O62": [4.72, 5.31, 7.98], "O63": [9.66, 9.9, 8.8], "O64": [2.25, 6.2, 8.05], "O65": [7.69, 2.3, 9.94], "O66": [6.42, 7.59, 2.35], "Si67": [3.5, 2.73, 1.89], "Si68": [10.39, 7.86, 6.36], "Si69": [0.58, 3.35, 2.93], "Si70": [7.11, 1.43, 0.35], "Si71": [10.76, 5.04, 5.11], "Si72": [2.3, 3.22, 9.9], "Si73": [8.93, 10.81, 2.35], "Si74": [6.29, 5.47, 7.53], "Si75": [9.74, 10.73, 10.17], "Si76": [7.59, 3.95, 9.79], "Si77": [2.58, -0.01, 1.77], "Si78": [4.69, 0.44, 3.59], "Si79": [3.08, 7.94, 2.29], "Si80": [6.16, 4.05, 1.64], "Si81": [10.33, 8.99, 3.55], "Si82": [6.17, 1.63, 5.98], "Si83": [8.44, 3.68, 6.85], "Si84": [0.15, 1.75, 0.7], "Si85": [1.32, 7.36, 8.69], "Si86": [10.75, 4.36, 0.34], "Si87": [8.49, 1.17, 5.27], "Si88": [0.49, 6.15, 2.53], "Si89": [9.52, 6.41, 0.11], "Si90": [6.78, 9.85, 6.6], "Si91": [10.94, 2.48, 6.42], "Si92": [6.19, 9.74, 9.46], "Si93": [2.82, 10.85, 5.51], "Si94": [10.83, 2.22, 8.73], "Si95": [7.42, 7.27, 5.51], "Si96": [6.92, 2.29, 3.3], "Si97": [4.01, 0.77, 10.15], "Si98": [7.69, 5.04, 4.53], "Si99": [-0.05, 0.58, 4.32], "Si100": [3.54, 8.89, 10.19], "Si101": [3.5, 2.04, 7.45], "Si102": [8.02, 7.8, 8.29], "Si103": [5.09, 9.05, 4.19], "Si104": [0.59, 9.96, 1.65], "Si105": [10.56, 8.5, 9.36], "Si106": [3.0, 5.06, 1.48], "Si107": [4.04, 10.19, 7.76], "Si108": [3.27, 5.05, 8.63], "Si109": [5.71, 8.76, 1.49], "Sc110": [8.01, 7.57, 2.63]}}, "gap_in_hse06_ev": 4.71, "gap_in_r2scan_ev": 3.81, "levels": [{"charges": "0/−1", "above_valence_edge_in_hse06_ev": 1.13, "below_conduction_edge_in_hse06_ev": 3.58, "above_valence_edge_in_r2scan_ev": 0.63, "notes_on_hse06": ["Here a carrier lies mainly on the film's atoms beyond the defect's first neighbours at charge 0, in a trap that the film has anyway or that the defect made."]}], "states_in_hse06": [{"charge": "0", "unpaired_electrons": 1, "carriers": "some trapped elsewhere in the film", "lowest_of_the_charges_tried_at_fermi_levels": "below 1.13 eV", "formation_energy_in_r2scan_ev": 1.45, "bonds_of_the_added_Sc": "O at 1.85, O at 1.89, N at 2.15, N at 2.30, N at 2.45 Å", "atoms_with_most_spin": [{"atom": "N1", "spin": 0.78, "from_the_added_atom_angstrom": 3.6, "bonds": "Si at 1.67, Si at 1.69 Å"}, {"atom": "N15", "spin": 0.12, "from_the_added_atom_angstrom": 5.8, "bonds": "Si at 1.71, Si at 1.75, Si at 1.75 Å"}], "other_minima": [{"uncorrected_energy_over_this_in_hse06_ev": 0.32, "unpaired_electrons": 1}], "unpaired_electrons_tried_in_either_method": [1], "starts": {"HSE06": 5, "r²SCAN": 14}, "largest_force_ev_per_angstrom": 0.016, "relaxed_positions_of_atoms_that_moved_over_0.15_angstrom": {"N1": [8.85, 9.46, 2.96], "N2": [8.51, 6.93, 4.06], "N15": [10.8, 10.98, 2.7], "N22": [6.85, 4.86, 0.53], "N29": [7.48, 2.8, 5.8], "N42": [8.21, 1.27, 3.53], "O45": [8.88, 7.05, 1.24], "O57": [11.03, 7.71, 2.88], "O59": [11.08, 6.42, 5.89], "O60": [10.34, 8.78, 5.05], "O66": [6.25, 7.45, 2.42], "Si73": [9.08, 11.0, 2.36], "Si76": [7.66, 4.05, 9.91], "Si80": [6.03, 3.96, 1.64], "Si81": [9.65, 8.16, 3.68], "Si83": [8.49, 3.71, 7.03], "Si89": [9.73, 6.5, 0.02], "Si95": [7.55, 7.25, 5.43], "Si98": [7.52, 4.47, 4.91], "Sc110": [7.62, 6.16, 2.26]}}, {"charge": "−1", "unpaired_electrons": 0, "lowest_of_the_charges_tried_at_fermi_levels": "above 1.13 eV", "formation_energy_in_r2scan_ev": 2.08, "correction_included_in_hse06_ev": 0.16, "bonds_of_the_added_Sc": "O at 1.84, O at 1.92, N at 1.96, N at 2.04 Å", "unpaired_electrons_tried_in_either_method": [0], "starts": {"HSE06": 2, "r²SCAN": 9}, "largest_force_ev_per_angstrom": 0.035, "relaxed_positions_of_atoms_that_moved_over_0.15_angstrom": {"N1": [8.8, 9.38, 2.96], "N9": [9.23, 4.53, 10.01], "N37": [4.05, 8.06, 0.89], "O45": [8.41, 6.58, 1.03], "O49": [3.83, 7.96, 3.7], "O66": [6.01, 7.52, 2.5], "Si89": [9.51, 6.33, -0.05], "Si109": [5.55, 8.69, 1.5], "Sc110": [7.92, 7.59, 2.49]}}]}